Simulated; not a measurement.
{"formula": "NaFeTi3O8", "space_group": "Cm", "property": "relaxed structure and formation energy", "method": {"name": "r²SCAN+U (U = 2.5 eV on Fe and 1.4 eV on Ti)", "program": "dft", "known_error": "On oxides and halides with a U in our tests, it missed measured formation enthalpies by 0.03 eV per atom and volumes by 1% on average. Its competing phases and elements may have used any of our builds. Put on one zero, their energies agreed within 0.13 meV per atom in nine of ten, but about one magnetic run in fifty ended in another state."}, "notes": ["The hull is built from a list of measured and predicted phases of these elements, in the same method. Most of those were relaxed by a learned potential and then loosely by DFT, which in a few left the potential's cell as it was.", "The energies of the metals with a U, and of O₂, F₂ and Cl₂, each have a shift that is fitted to measured formation enthalpies.", "A label such as Ti1 counts that element's sites, in the structure's order.", "The formation energy is relative to bcc Na, Fe's fitted energy, Ti's fitted energy and O₂'s fitted energy.", "Our list of phases has no other structure of this formula, so none was compared.", "Its gap is called direct or indirect in the zone of the magnetic cell, which is twice as large as the crystal's primitive cell and folds its bands.", "In our tests on oxides, the gap in r²SCAN with a U missed measured ones by 0.5 eV on average, and was about as often too wide as too narrow.", "r²SCAN+U can choose the wrong magnetic order, or give one to a crystal that really has none."], "structure": {"cell": {"a": 12.302, "b": 3.81, "c": 6.511, "beta": 107.41}, "sites": [["Na", "2a", 0, 0, 0], ["Fe", "2a", 0.3054, 0, 0.7397], ["Ti", "2a", 0.4047, 0, 0.3249], ["Ti", "2a", 0.6093, 0, 0.7335], ["Ti", "2a", 0.7075, 0, 0.3252], ["O", "2a", 0.1405, 0, 0.749], ["O", "2a", 0.2421, 0, 0.3725], ["O", "2a", 0.3849, 0, 0.0392], ["O", "2a", 0.4523, 0, 0.6683], ["O", "2a", 0.5663, 0, 0.4034], ["O", "2a", 0.634, 0, 0.0427], ["O", "2a", 0.7683, 0, 0.681], ["O", "2a", 0.8691, 0, 0.3282]], "relaxed_in": "r²SCAN+U (U = 2.5 eV on Fe and 1.4 eV on Ti)", "before_relaxation": {"source": "a calculated one from the Materials Project", "space_group": "Cm", "cell": {"a": 12.4, "b": 3.843, "c": 6.568, "beta": 107.31}, "sites": [["Na", "2a", 0, 0, 0], ["Fe", "2a", 0.3002, 0, 0.7107], ["Ti", "2a", 0.4, 0, 0.297], ["Ti", "2a", 0.6033, 0, 0.7051], ["Ti", "2a", 0.7041, 0, 0.2979], ["O", "2a", 0.1339, 0, 0.7188], ["O", "2a", 0.2367, 0, 0.3455], ["O", "2a", 0.3784, 0, 0.0122], ["O", "2a", 0.4476, 0, 0.6414], ["O", "2a", 0.5602, 0, 0.3716], ["O", "2a", 0.6314, 0, 0.0162], ["O", "2a", 0.7621, 0, 0.6515], ["O", "2a", 0.8645, 0, 0.3005]]}}, "values": {"formation_energy_eV_per_atom": -2.86, "energy_above_hull_meV_per_atom": 1, "band_gap_eV": 2.92, "gap_is_direct": false, "least_direct_gap_eV": 2.93, "density_g_per_cm3": 4.0, "volume_Å3_per_atom": 11.2, "magnetic_order": "antiferromagnetic", "kind_of_order_is_decided_in_this_method": true, "net_moment_μB_per_formula_unit": 0.0, "dimensions_of_bonding": 3, "is_polar": true, "nearest_neighbours_Å": {"Ti–O": 1.79, "Fe–O": 1.9, "Na–O": 2.43}, "neighbours": {"Na": "12 O at 2.43 to 3.23 Å, 2 Fe at 3.13 Å and 2 Ti at 3.14 Å", "Fe": "6 O at 1.90 to 2.28 Å [FeO₆ octahedron, uneven bonds, angles 79 to 103°]", "Ti1, Ti2 and Ti3": "6 O at 1.79 to 2.21 Å [TiO₆ octahedron, uneven bonds, angles 77 to 108°]", "O1": "2 Ti at 1.94 Å, 1 Fe at 2.05 Å and 1 Na at 2.71 Å", "O2": "3 Ti (2 at 1.96 and 1 at 2.11 Å) and 1 Fe at 2.28 Å", "O3": "1 Ti at 1.80 Å, 1 Fe at 1.90 Å (Ti–O–Fe 158°) and 2 Na at 2.43 Å", "O4": "2 Ti at 1.85 and 2.14 Å, 1 Fe at 2.00 Å and 2 Na at 2.81 Å", "O5": "3 Ti (1 at 1.90, 1 at 1.95 and 1 at 2.05 Å) and 2 Na at 3.15 Å", "O6": "2 Ti at 1.79 and 1.94 Å (160° apart) and 2 Na at 2.48 Å", "O7": "2 Fe at 1.97 Å, 2 Ti at 2.08 and 2.21 Å and 1 Na at 2.98 Å", "O8": "3 Ti (2 at 1.96 and 1 at 1.98 Å) and 1 Na at 3.04 Å"}, "shortest_distances_of_other_pairs_Å": {"Fe–Ti": 3.06, "Ti–Ti": 3.07, "Na–Na": 3.81, "Fe–Fe": 3.81}, "lowest_mixture_of_other_formulas": [{"formula": "TiO2", "space_group": "I4_1/amd", "share_of_atoms": 0.404, "formation_energy_eV_per_atom": -3.301, "structure_is_from": "the Materials Project"}, {"formula": "Na4Ti5O12", "space_group": "P-3", "share_of_atoms": 0.404, "formation_energy_eV_per_atom": -2.972, "structure_is_from": "the Materials Project"}, {"formula": "Fe2O3", "space_group": "R-3c", "share_of_atoms": 0.192, "formation_energy_eV_per_atom": -1.703, "structure_is_from": "the Materials Project"}], "energy_above_that_mixture_meV_per_atom": 1}, "measured": ["Measured on Na2Fe2Ti6O16 (freudenbergite, C2/m): density 3.97 g/cm³ (calculated from X-ray cell)."], "notes_on_the_results": {"notes": ["DFT reaches this structure both by itself and after a learned potential has taken the relaxation's first steps. No distortion of lower symmetry was looked for, except any that an order of spins or orbitals brings, so the crystal may be unstable against one.", "Through its 12 O, Na shares faces with 2 Na, 2 Fe and 6 Ti, and corners with 2 Fe and 8 Ti. Through its 6 O, Fe shares faces with 2 Na, edges with 5 Ti, and corners with 2 Na, 2 Fe (Fe–O–Fe 151°) and 2 Ti. Through its 6 O, Ti1 shares faces with 2 Na, edges with 1 Fe and 3 Ti, and corners with 3 Na, 1 Fe and 3 Ti (Ti–O–Ti 151 to 154°). Through its 6 O, Ti2 shares faces with 2 Na, edges with 2 Fe and 2 Ti, and corners with 3 Na, 1 Fe and 3 Ti (Ti–O–Ti 158 to 160°). Through its 6 O, Ti3 shares faces with 2 Na, edges with 2 Fe and 3 Ti, and corners with 2 Na and 4 Ti (Ti–O–Ti 151 to 160°).", "The TiO₂ in the mixture lies 8 meV per atom below its usual form, which is in space group P4_2/mnm (COD 9001681).", "Occupations of the d shells' natural orbitals, out of 1 for each spin, with U = 2.5 eV on Fe and 1.4 eV on Ti: Fe, majority 1.00 × 2, 0.99 × 3 and minority 0.26, 0.23, 0.14, 0.10, 0.09; Ti1, majority 0.30, 0.27, 0.19 × 2, 0.16 and minority 0.29, 0.27, 0.18 × 2, 0.16; Ti2, 0.30, 0.28, 0.19, 0.17, 0.16 in both spins; Ti3, 0.29, 0.28, 0.19 × 2, 0.14 in both spins."]}, "run_times": {"relaxation_and_ground_state": ["r²SCAN+U single point, 10 runs: from 6 s (13 atoms, 45 k-points, spin-polarised, light settings) to 5.3 min (26 atoms, 150 k-points, spin-polarised) on 4 vCPUs, summing to 7.9 min.", "r²SCAN+U single point, 5 runs (spin-polarised): from 7 s (13 atoms, 60 k-points, light settings) to 17 s (13 atoms, 270 k-points) on 16 vCPUs, summing to 56 s.", "r²SCAN+U single point (13 atoms, 60 k-points, spin-polarised, light settings): 3 s on one H100 GPU.", "r²SCAN+U relaxation, 3 runs (spin-polarised): from 24 s (13 atoms, 72 k-points, 7 steps) to 37 s (26 atoms, 36 k-points, 8 steps) on 4 vCPUs, summing to 90 s.", "r²SCAN+U single point with band energies, 3 runs (26 atoms, 150 k-points, spin-polarised): from 54 s (bands at 15 k-points) to 83 s (bands at 156 k-points) on 16 vCPUs (AMD EPYC), summing to 3.4 min.", "Together these used 1.8 vCPU-hours and 3 s of an H100."]}}